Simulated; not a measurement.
{"formula": "Mg3N2", "space_group": "Ia-3", "property": "dielectric response", "method": {"name": "r²SCAN perturbation theory, at 0 K", "program": "dft", "known_error": "In our tests against measurements, in r²SCAN, electronic permittivities of main-group and closed-shell compounds were typically 4% too high (65 crystals), and static ones under 20 were 4% off (85, mostly measured at room temperature)."}, "notes": ["The indices and the reflectance, at normal incidence, hold well below the gap and above the vibrations, and the polarisability is by Clausius and Mossotti's relation.", "Tensors have x along a and y in the plane of a and b, and a Born tensor is that of the atom at its site's listed position, with a row for each direction of the field. An element's sites are numbered in the structure's order.", "The listed frequencies are harmonic, at Γ and transverse, with each degenerate set given once. Stability away from Γ wasn't calculated.", "The remaining notes are on the crystal's structure and ground state.", "The gap in r²SCAN is typically 20 to 30% too narrow, by our tests."], "values": {"static_permittivity": 9.73, "electronic_permittivity": 4.88, "ionic_permittivity": 4.85, "refractive_index": 2.21, "principal_refractive_indices": [2.21, 2.21, 2.21], "birefringence": 0.0, "reflectance_below_the_gap": 0.142, "electronic_polarisability_Å3_per_formula_unit": 8.25, "static_permittivity_tensor": [[9.73, 0, 0], [0, 9.73, 0], [0, 0, 9.73]], "electronic_permittivity_tensor": [[4.88, 0, 0], [0, 4.88, 0], [0, 0, 4.88]], "born_charges_e": [{"site": "Mg", "mean": 1.73, "tensor": [[1.67, -0.06, -0.02], [-0.02, 1.68, 0], [-0.02, 0.02, 1.82]]}, {"site": "N1", "mean": -2.62, "tensor": [[-2.62, 0.17, 0.18], [0.18, -2.62, 0.17], [0.17, 0.18, -2.62]]}, {"site": "N2", "mean": -2.58, "tensor": [[-2.54, 0, 0], [0, -2.53, -0.15], [0, -0.16, -2.67]]}], "infrared_active_frequencies_cm-1": [208, 224, 236, 287, 355, 366, 390, 411, 420, 455, 484, 502, 511, 539, 578, 621], "permittivity_that_each_adds": [0.03, 0.05, 0.26, 0.0, 0.24, 0.01, 0.0, 0.01, 0.13, 0.23, 2.27, 1.53, 0.03, 0.02, 0.04, 0.01], "other_optical_frequencies_cm-1": [213, 214, 219, 236, 238, 250, 250, 256, 267, 272, 287, 325, 344, 348, 352, 384, 385, 419, 430, 455, 469, 488, 488, 498, 500, 509, 522, 534, 566, 589, 620, 626], "highest_polar_longitudinal_frequency_cm-1": 677}, "structure": {"cell": {"a": 9.932}, "sites": [["Mg", "48e", 0.0978, 0.139, 0.6322], ["N", "8a", 0, 0, 0], ["N", "24d", 0.2808, 0, 0.25]], "relaxed_in": "r²SCAN", "starting_structure": "a calculated one from the Materials Project"}, "measured": ["The measured refractive index is 2.3, for light of 1.4 eV, at room temperature, by spectroscopic ellipsometry, on a single-crystal film (Wu, thesis, 2019).", "An index that is measured with visible or near-infrared light lies above its long-wavelength limit, and the more so the nearer the light is to the gap."], "ground_state": {"method": "r²SCAN", "program": "dft", "energy_above_hull_meV_per_atom": 0, "magnetic_order": "none"}, "notes_on_the_results": {"notes": ["Of the 4.85 that the ions add to the mean permittivity, 2.27 comes from the vibration at 484 cm⁻¹ (kinetic energy 67% N and 33% Mg) and 1.53 from that at 502 cm⁻¹ (84% N and 16% Mg). The lowest vibration that adds 0.1 or more is at 236 cm⁻¹ (83% Mg and 17% N), and adds 0.26. The polar vibrations' mean frequency, weighted by what each adds and taken over inverse squares, is 441 cm⁻¹. That leaves out those under 236 cm⁻¹, which together add only 0.08.", "The lowest optical vibration's kinetic energy is 86% Mg and 14% N, and the highest one's 76% N and 24% Mg.", "The structure's symmetry forbids piezoelectricity."]}, "run_times": {"this_property": ["r²SCAN DFPT Γ-point phonons, permittivity and Born charges with their ground state (40 atoms, 32 k-points, 432-point k-mesh for the field's response in a reduced basis): 9.9 min on 16 vCPUs (AMD EPYC)."]}}